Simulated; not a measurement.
{"material": "amorphous SiO₂/largely crystalline HfO₂ with an oxide layer of 50% Nb and 50% Tb", "family": "dipole layers between amorphous silica and largely crystalline hafnia", "design": {"dopant": "Nb", "codopant": "Tb", "share": 50}, "added_cations_1e14_per_cm2": {"Nb": 3.63, "Tb": 3.63}, "method": "Learned potentials made this structure. NEP89 quenched the two films, and PET-MAD relaxed them, and then, with every mass set to 25 u, melted the middle of the stack at 5000 K, held it at 3200 K for 4.5 ps, cooled it to 1400 K in 9 ps and then to 100 K, and relaxed it. r²SCAN in our DFT code at 500 eV (PAW, Γ point, dipole correction) then relaxed it for up to 12 steps, towards 0.12 eV/Å. Atoms tagged 0 stayed where the potentials put them, and those tagged 2 moved as one body. The undoped stacks' and crystalline oxides' values were calculated beforehand in our DFT code, with the same PAW files. A threshold shift is the vacuum step of a blank, which is the same stack with a layer of HfO₂, less this stack's. The learned potential is poor for open 4f shells, so it melted Y in place of Tb, and only the DFT relaxation tells the two apart. There Tb is trivalent, with its 4f electrons held in the core, so their levels are left out of the gap.", "check_against_measurements": "This method missed its check: for six elements, differences between mean shifts were 0.32 V off, where 0.25 was allowed and predicting no change gives 0.44. That supports a large change's direction, and not its size. The other quantities are unchecked. No measured shift was compared for Nb. No measured shift was compared for Tb.", "limits": "There is no silicon channel, gate metal or fixed charge, and the layer was put at the interface by hand. The potentials have no explicit long-range electrostatics. PET-MAD's energies favour large dipoles more than r²SCAN's do, so it probably exaggerates differences between layers. The slab's free faces can set its gap. The melt's height is fixed by an assumed volume for each oxide, which the added thickness mostly repeats.", "note": "This is one small glass. Its step scatters from glass to glass by 0.6 to 1.2 V, depending on the layer, so only the mean of many is a prediction. A state's shares are as our DFT code divides it among the atoms, and another division would give other shares.", "caution": "Some of these results are doubtful; see the notes after them.", "zero_of_the_shifts": "The blank only adds HfO₂ to HfO₂, which should shift nothing, yet its vacuum step lies 0.26 ± 0.05 V from that of the stack with no layer, for an unknown cause. So the zero of these shifts is unsure by about that much, and those from the blank were mostly more negative than the measured ones. This layer's mean shift is negative from the blank and positive from the stack with no layer, so the calculation doesn't show which way it moves a threshold.", "threshold_shift_of_all_cells_V": {"mean": -0.138, "standard_error": 0.072, "cells": 128, "mean_from_the_stack_with_no_layer": 0.127}, "r2SCAN": {"vacuum_step_hafnia_less_silica_eV": -0.933, "slab_gap_eV": 3.058, "highest_filled_state_shares": {"Si": 0.04, "O": 0.95, "Hf": 0.0, "Tb": 0.0, "Nb": 0.0}, "lowest_empty_state_shares": {"Si": 0.01, "O": 0.31, "Hf": 0.01, "Tb": 0.02, "Nb": 0.65}, "threshold_shift_V": -0.595, "largest_force_left_eV_per_angstrom": 0.079, "dopants": {"Nb": {"effective_coordination_number": 4.2, "oxygen_bond_angstrom": 1.903, "share_of_its_oxygens_on_Si": 0.18, "share_of_its_oxygens_on_Hf": 0.53}, "Tb": {"effective_coordination_number": 5.61, "oxygen_bond_angstrom": 2.291, "share_of_its_oxygens_on_Si": 0.43, "share_of_its_oxygens_on_Hf": 0.39}}, "Si_O_Si_bridges": 44, "oxygens_on_one_Si": 9, "O_O_bonds": 0}, "structure_from_the_learned_potentials": {"cell_angstrom": [10.5, 10.5, 30.0], "elements": "Si O O O O O O O O O Si O Si O O Si Si Si O O O O Si O O O O O Si O O Si O O O Si Si O O O O O O O O Si O Si O O Si Si Si O Si Si Si Si O O Si O O Si O O O Si O O Si O O O Hf Hf Hf O O Hf Hf O O O O Hf O O O Hf O O Hf O O O Hf O O Hf Hf Hf O Hf O O O O Hf O Hf O O O Hf Hf O O O O Hf O Hf O Hf O O O O Hf O O O O O O O Hf O O O O Hf Hf O Tb Tb O O O O Nb O O O O O O Tb O Tb O Nb Nb Nb O O O", "tags": "101111111000101100001001001001001111110001001000101111111000110011000111211211111111222211121212121221211221222221112122212122121222112111211222111111111111111111111111", "positions_angstrom": [[4.69, 3.522, 11.214], [1.604, 3.578, 8.862], [8.705, 1.731, 10.011], [8.148, 4.11, 10.841], [7.929, 6.259, 12.552], [8.085, 9.638, 10.006], [1.92, 1.823, 17.865], [4.774, 5.259, 10.942], [5.51, 9.337, 10.75], [5.848, 6.997, 9.225], [1.526, 3.075, 7.329], [8.261, 9.441, 5.597], [7.654, 2.411, 11.164], [1.726, 1.472, 7.263], [9.794, 8.292, 13.37], [0.456, 9.332, 12.494], [8.939, 3.014, 6.244], [4.393, 4.19, 7.271], [9.164, 0.213, 7.721], [5.529, 4.785, 6.212], [1.273, 1.163, 9.87], [5.599, 0.946, 6.426], [9.341, 0.075, 6.103], [0.434, 0.241, 13.216], [7.541, 5.536, 7.782], [2.897, 3.779, 6.665], [5.958, 7.319, 18.695], [0.413, 10.182, 5.841], [8.28, 0.438, 9.041], [4.056, 7.078, 13.619], [4.138, 5.215, 8.504], [7.196, 8.347, 6.23], [10.239, 5.656, 11.417], [7.397, 8.832, 12.428], [0.46, 9.328, 10.849], [7.746, 2.706, 14.281], [1.474, 10.045, 9.734], [3.484, 2.745, 10.455], [1.435, 9.415, 8.081], [3.192, 10.084, 6.193], [8.231, 4.339, 5.54], [8.275, 2.645, 12.759], [5.116, 2.912, 7.966], [6.744, 0.899, 8.756], [8.349, 6.667, 9.994], [7.1, 5.345, 6.222], [7.702, 2.66, 7.267], [7.386, 6.855, 8.726], [2.928, 9.877, 10.408], [7.171, 6.848, 5.542], [8.653, 5.567, 11.158], [4.526, 6.239, 9.654], [1.89, 2.647, 10.154], [6.089, 2.896, 10.771], [4.24, 9.184, 9.788], [8.166, 7.75, 13.308], [6.987, 9.85, 11.223], [1.708, 10.411, 6.825], [7.702, 8.119, 7.759], [9.097, 1.572, 5.452], [0.879, 4.771, 12.151], [4.022, 3.177, 16.614], [4.488, 10.1, 8.422], [6.295, 1.896, 7.564], [1.729, 8.407, 13.061], [0.542, 4.291, 13.605], [5.653, 8.899, 6.248], [4.717, 10.113, 6.813], [10.487, 3.394, 6.755], [1.141, 3.348, 11.39], [2.493, 6.947, 13.214], [3.648, 7.608, 9.795], [4.721, 5.935, 24.548], [0.725, 7.71, 18.985], [7.065, 7.72, 16.784], [6.159, 9.438, 23.021], [9.942, 4.228, 20.329], [6.142, 0.91, 18.893], [8.57, 4.181, 18.736], [7.304, 2.494, 19.209], [9.649, 7.563, 20.182], [0.582, 4.657, 18.544], [5.096, 7.931, 16.301], [8.683, 5.83, 20.656], [2.279, 5.937, 24.497], [0.909, 2.438, 23.016], [9.971, 9.437, 24.548], [5.045, 0.688, 22.73], [4.831, 5.409, 15.437], [5.876, 4.004, 16.555], [7.198, 5.583, 16.958], [10.294, 7.688, 22.733], [2.19, 1.733, 19.844], [5.046, 7.686, 22.734], [9.968, 1.146, 16.103], [10.295, 4.188, 22.732], [9.601, 0.735, 20.501], [2.279, 2.438, 24.489], [0.692, 5.913, 20.859], [8.825, 4.186, 24.125], [6.162, 2.437, 23.026], [4.53, 4.113, 20.541], [9.971, 5.937, 24.548], [4.798, 7.576, 20.287], [3.737, 2.274, 20.963], [5.045, 4.186, 22.734], [2.32, 0.685, 22.534], [8.478, 7.3, 18.527], [0.91, 5.938, 23.022], [2.279, 9.441, 24.494], [3.573, 4.185, 24.122], [7.53, 2.44, 24.504], [7.573, 4.183, 22.541], [2.873, 5.749, 17.292], [2.048, 6.132, 19.277], [7.239, 5.772, 19.193], [7.572, 0.692, 22.541], [0.65, 2.527, 20.875], [7.572, 7.687, 22.54], [4.72, 9.436, 24.545], [3.573, 0.685, 24.119], [8.713, 2.581, 20.705], [6.159, 5.936, 23.024], [10.066, 6.683, 15.995], [3.574, 7.686, 24.123], [7.53, 9.44, 24.494], [5.619, 9.327, 20.928], [2.323, 4.189, 22.535], [9.162, 9.35, 20.798], [8.824, 7.686, 24.124], [9.973, 2.436, 24.545], [10.294, 0.686, 22.73], [7.23, 2.563, 17.086], [1.93, 6.504, 14.698], [4.72, 2.434, 24.548], [2.872, 3.874, 19.261], [5.979, 5.842, 20.856], [5.033, 0.68, 20.43], [7.53, 5.938, 24.496], [8.795, 1.076, 18.649], [5.802, 4.132, 18.808], [2.322, 7.687, 22.539], [0.91, 9.437, 23.02], [8.825, 0.687, 24.124], [2.402, 8.389, 16.201], [9.607, 4.679, 16.737], [5.584, 5.39, 13.34], [1.033, 3.604, 16.039], [3.545, 5.918, 20.629], [8.99, 3.389, 15.08], [3.415, 0.142, 19.432], [8.3, 0.846, 16.647], [0.855, 0.132, 19.824], [2.154, 5.838, 12.104], [7.511, 1.217, 14.898], [0.147, 9.242, 16.568], [7.565, 7.521, 14.782], [6.515, 3.713, 14.61], [1.895, 9.427, 18.198], [3.236, 7.883, 19.095], [0.233, 2.292, 14.254], [4.525, 3.668, 12.791], [2.363, 3.57, 17.306], [0.56, 8.035, 15.356], [3.654, 6.862, 15.874], [7.757, 9.57, 16.8], [7.034, 0.858, 11.693], [6.089, 2.563, 20.902]]}, "structure_after_r2SCAN": {"cell_angstrom": [10.5, 10.5, 30.0], "elements": "Si O O O O O O O O O Si O Si O O Si Si Si O O O O Si O O O O O Si O O Si O O O Si Si O O O O O O O O Si O Si O O Si Si Si O Si Si Si Si O O Si O O Si O O O Si O O Si O O O Hf Hf Hf O O Hf Hf O O O O Hf O O O Hf O O Hf O O O Hf O O Hf Hf Hf O Hf O O O O Hf O Hf O O O Hf Hf O O O O Hf O Hf O Hf O O O O Hf O O O O O O O Hf O O O O Hf Hf O Tb Tb O O O O Nb O O O O O O Tb O Tb O Nb Nb Nb O O O", "tags": "101111111000101100001001001001001111110001001000101111111000110011000111211211111111222211121212121221211221222221112122212122121222112111211222111111111111111111111111", "positions_angstrom": [[4.681, 3.496, 11.214], [1.604, 3.578, 8.862], [8.746, 1.716, 9.97], [8.161, 4.078, 10.779], [8.115, 6.19, 12.421], [8.091, 9.626, 9.982], [2.143, 1.647, 17.571], [4.821, 5.218, 10.904], [5.518, 9.329, 10.755], [5.848, 6.997, 9.225], [1.526, 3.075, 7.329], [8.261, 9.441, 5.597], [7.708, 2.376, 11.123], [1.726, 1.472, 7.263], [9.88, 8.245, 13.233], [0.556, 9.211, 12.365], [8.939, 3.014, 6.244], [4.393, 4.19, 7.271], [9.164, 0.213, 7.721], [5.529, 4.785, 6.212], [1.271, 1.133, 9.856], [5.599, 0.946, 6.426], [9.341, 0.075, 6.103], [0.62, 0.135, 13.023], [7.541, 5.536, 7.782], [2.897, 3.779, 6.665], [6.228, 7.058, 18.456], [0.413, 10.182, 5.841], [8.28, 0.438, 9.041], [4.183, 6.947, 13.466], [4.138, 5.215, 8.504], [7.196, 8.347, 6.23], [10.361, 5.561, 11.064], [7.438, 8.758, 12.367], [0.489, 9.197, 10.728], [7.899, 2.506, 14.13], [1.493, 10.014, 9.699], [3.501, 2.714, 10.413], [1.435, 9.415, 8.081], [3.192, 10.084, 6.193], [8.231, 4.339, 5.54], [8.508, 2.524, 12.627], [5.116, 2.912, 7.966], [6.744, 0.899, 8.756], [8.389, 6.672, 9.94], [7.1, 5.345, 6.222], [7.702, 2.66, 7.267], [7.386, 6.855, 8.726], [2.94, 9.885, 10.403], [7.171, 6.848, 5.542], [8.753, 5.514, 11.015], [4.529, 6.231, 9.654], [1.902, 2.608, 10.14], [6.116, 2.887, 10.858], [4.249, 9.181, 9.791], [8.282, 7.673, 13.178], [7.009, 9.816, 11.21], [1.708, 10.411, 6.825], [7.702, 8.119, 7.759], [9.097, 1.572, 5.452], [0.875, 4.765, 12.036], [4.267, 3.06, 16.38], [4.488, 10.1, 8.422], [6.295, 1.896, 7.564], [1.818, 8.264, 12.943], [0.317, 4.459, 13.467], [5.653, 8.899, 6.248], [4.717, 10.113, 6.813], [10.487, 3.394, 6.755], [1.194, 3.238, 11.464], [2.607, 6.808, 13.099], [3.656, 7.602, 9.813], [5.058, 5.69, 24.262], [1.032, 7.498, 18.768], [7.28, 7.546, 16.616], [6.496, 9.194, 22.735], [10.26, 3.987, 20.026], [6.584, 0.586, 18.695], [8.897, 3.96, 18.438], [7.619, 2.26, 18.924], [9.956, 7.336, 19.951], [0.919, 4.444, 18.218], [5.294, 7.835, 16.161], [9.008, 5.574, 20.396], [2.616, 5.692, 24.211], [1.246, 2.193, 22.73], [10.308, 9.192, 24.262], [5.382, 0.443, 22.444], [5.134, 5.331, 15.295], [6.133, 3.831, 16.362], [7.51, 5.399, 16.723], [10.63, 7.443, 22.447], [2.538, 1.563, 19.547], [5.383, 7.441, 22.448], [10.18, 0.909, 15.634], [10.632, 3.943, 22.446], [9.948, 0.522, 20.186], [2.616, 2.193, 24.203], [1.015, 5.645, 20.582], [9.162, 3.941, 23.839], [6.499, 2.192, 22.74], [4.834, 3.877, 20.278], [10.308, 5.692, 24.262], [5.107, 7.33, 20.062], [4.062, 2.047, 20.718], [5.382, 3.941, 22.448], [2.657, 0.44, 22.248], [8.742, 7.127, 18.344], [1.247, 5.693, 22.736], [2.616, 9.196, 24.208], [3.91, 3.94, 23.836], [7.867, 2.195, 24.218], [7.91, 3.938, 22.255], [3.114, 5.595, 17.052], [2.366, 5.936, 19.029], [7.565, 5.54, 18.946], [7.909, 0.448, 22.255], [0.978, 2.311, 20.584], [7.909, 7.442, 22.254], [5.057, 9.191, 24.259], [3.91, 0.44, 23.834], [9.034, 2.351, 20.423], [6.496, 5.691, 22.738], [10.198, 6.691, 15.79], [3.911, 7.441, 23.837], [7.866, 9.196, 24.208], [5.91, 9.091, 20.66], [2.66, 3.944, 22.249], [9.516, 9.146, 20.52], [9.161, 7.442, 23.838], [10.31, 2.191, 24.259], [10.63, 0.442, 22.444], [7.396, 2.314, 16.84], [2.073, 6.361, 14.577], [5.057, 2.19, 24.262], [3.201, 3.637, 18.983], [6.3, 5.602, 20.598], [5.367, 0.448, 20.16], [7.867, 5.693, 24.21], [9.18, 0.911, 18.312], [6.107, 3.92, 18.558], [2.659, 7.442, 22.253], [1.247, 9.192, 22.734], [9.162, 0.442, 23.838], [2.647, 8.282, 15.953], [9.898, 4.602, 16.407], [5.801, 5.303, 13.203], [1.302, 3.428, 15.679], [3.859, 5.676, 20.369], [9.125, 3.153, 14.978], [3.786, 0.013, 19.076], [8.578, 0.639, 16.351], [1.23, -0.064, 19.599], [2.213, 5.732, 11.978], [7.634, 1.004, 14.663], [0.424, 9.158, 16.465], [7.638, 7.332, 14.6], [6.677, 3.535, 14.376], [2.235, 9.248, 17.976], [3.544, 7.687, 18.899], [0.371, 2.255, 13.879], [4.461, 3.68, 12.777], [2.569, 3.388, 17.021], [0.775, 7.996, 15.193], [3.891, 6.744, 15.674], [8.049, 9.357, 16.515], [7.065, 0.83, 11.665], [6.41, 2.334, 20.612]]}, "notes_on_the_results": {"known_limit": "Where our DFT code holds a lanthanide's 4f shell in the core, it uses pslibrary's PAW files with an added f projector. That projector was set by agreement with VASP, so a repeat in VASP isn't wholly independent. "}, "run_times": ["melt and quench of 2 cells with the learned potential PET-MAD, 64 runs (168 atoms): 2,110 to 5,756 s each on 4 vCPUs (AMD EPYC, Intel Xeon).", "r²SCAN relaxation in our DFT code, 128 runs (168 atoms): 141 to 1,227 s each on 16 vCPUs (AMD EPYC, Intel Xeon).", "HSE06 single point in our DFT code, 4 runs (168 atoms): 643 to 1,823 s each on 16 vCPUs (AMD EPYC, Intel Xeon)."]}